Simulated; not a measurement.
{"formula": "Pb2ZrTiO6", "space_group": "R3m", "property": "doping limits", "method": {"name": "r²SCAN supercells of the charged native defects, at one k-point, corrected for their size, and set against HSE06's band edges", "program": "VASP 6.6.1, with our DFT code for the band edges and the permittivity, and pydefect 0.10.1 for the correction", "known_error": "Where two crystals' limits differed by 0.75 eV or more, the one with the lower value had reached the higher measured carrier density in 26 of 26 p-type pairs, mostly against three oxides, and 36 of 47 n-type ones, and in wide gaps the limits can be too hopeful by 0.7 eV or more."}, "notes": ["The limits are from vacancies of Pb, Zr, Ti and O; interstitial Pb, Zr, Ti and O; the antisites O on Zr, O on Ti, O on Pb, Zr on O, Zr on Pb, Ti on O, Ti on Pb, Pb on O, Pb on Zr and Pb on Ti. Net charges are in brackets, with any spin. With its electrons paired, each is taken at its usual charges, or, if it has none, at growing charges of both signs, up to one that is too great for it, and beyond 4 only as far as its ions' full charges lead. Unpaired electrons are tried where one of those states has a level for them. A listed state needn't be the defect's stable one anywhere in the gap, and at a high charge may include carriers that the host traps beside it. The supercell has 60 atoms, and its images lie 10.0 Å apart. There, at one mean-value k-point, away from Γ, VASP relaxed 175 defect structures with PBEsol, and then, with r²SCAN, each defect's best at each charge that it held. A relaxation stops, often at its first step in the second functional, once it is predicted to gain under 4 meV more in the first or 8 meV in the second, and that gain is counted. One that runs out of steps may have up to 50 meV left. The size correction (after Kumagai and Oba) uses a static permittivity of 30 to 171 by axis.", "A limit is the Fermi level at which the first of these native defects costs nothing, and says nothing of whether a dopant dissolves or is shallow.", "The remaining notes are on the crystal's structure and ground state.", "In a wide-gap oxide of Ti, V, Nb, Ta, Mo or W, the gap in r²SCAN is typically 0 to 15% below the measured edge of absorption, by our tests."], "caution": "The crystal's structure or ground state is in some doubt; see the notes after the results.", "values": {"host_band_gap_eV": 3.88, "p_type_limit_above_valence_band_eV": null, "n_type_limit_below_conduction_band_eV": null, "growth_for_these_limits": "the best for each doping", "are_only_lower_bounds": true}, "structure": {"cell": {"a": 5.735, "c": 14.245}, "sites": [["Pb", "3a", 0, 0, 0], ["Pb", "3a", 0, 0, 0.4975], ["Zr", "3a", 0, 0, 0.7296], ["Ti", "3a", 0, 0, 0.2297], ["O", "9b", 0.1667, 0.8333, 0.2936], ["O", "9b", 0.1768, 0.8232, 0.7987]], "relaxed_in": "r²SCAN", "starting_structure": "a calculated one from the Materials Project"}, "ground_state": {"method": "r²SCAN", "program": "our DFT code", "energy_above_hull_meV_per_atom": 31, "magnetic_order": "none"}, "notes_on_the_results": {"notes": ["Aligned by the mean electrostatic potential, HSE06's valence-band top lies 0.43 eV below r²SCAN's, and its conduction-band bottom 0.46 eV above r²SCAN's, whose gap is 2.99 eV with the supercell's settings. These values leave out spin–orbit coupling, which narrows the ground state's gap by 0.04 eV. HSE06 can make a gap this wide too narrow, and both limits too hopeful. In our tests the limits were up to 0.7 eV too hopeful in main-group oxides and nitrides, and the gaps fell shortest in salts, while those of titanates and a tantalate were about right. The chemical potentials are bounded by the crystal's competing phases, calculated in our DFT code with r²SCAN at 0 K, and by O₂ at 1000 K and 1 bar, with free energies from CODATA and the NIST-JANAF tables. Any lower form of its own formula is ignored. These energies put the crystal 31 meV per atom above its competing phases of other formulas, so it is taken as level with them, which narrows the chemical potentials' range or fixes them.", "p-type limit: not settled, since the whole cell rearranged around Ti on O (6+) and one form of Pb on O (4+), which might pin first. The structures that did settle put it at 0.81 eV or more, counted from the valence-band top into the gap. With the Fermi level at that value, the O vacancy (2+) costs nothing. This is with chemical potentials, counted from the elements at 0 K, of −1.40 eV for Pb, −9.03 eV for Zr, −8.02 eV for Ti and −1.10 eV for O, in equilibrium with O₂ gas at 1000 K and 1 bar, solid PbO from the Materials Project, solid ZrO₂ from the Materials Project and solid PbTiO₃ from the Materials Project.", "In that growth, with the Fermi level at the valence-band top, the formation energies, in the order in which the donors would pin it, are −1.62 eV for the O vacancy (2+), −2.07 eV for interstitial Ti (4+), −0.85 eV for Zr on Pb (2+), −2.02 eV for Zr on O (6+), −1.28 eV for interstitial Pb (4+), −1.18 eV for Pb on O (4+), −1.45 eV for Ti on O (5+, spin 1/2), −1.34 eV for interstitial Zr (5+, spin 1/2), −0.86 eV for interstitial Zr (4+), −0.18 eV for Ti on Pb (2+), 0.50 eV for Zr on O (5+, spin 1/2), 0.33 eV for interstitial Ti (3+, spin 1/2), 0.50 eV for interstitial Pb (3+, spin 1/2), 1.85 eV for Pb on O (3+, spin 1/2), 2.79 eV for Ti on O (4+), 3.13 eV for Zr on O (4+), 1.73 eV for interstitial Pb (2+), 5.52 eV for Ti on O (3+, spin 1/2), 4.59 eV for Pb on O (2+), 2.35 eV for Ti on Pb (+, spin 1/2), 4.83 eV for O on Zr (2+), 8.36 eV for Ti on O (2+), 4.39 eV for O on Pb (+, spin 1/2), 4.91 eV for interstitial Pb (+, spin 1/2) and 5.35 eV for O on Zr (+, spin 1/2). For a lower form of O on Zr (2+), O on Zr (4+), O on Ti (2+), O on Ti (4+), Zr on O (2+), a lower form of Ti on O (4+), a lower form of Pb on O (2+) and Pb on O (+) there is only a rough estimate from PBEsol, by which each would pin the Fermi level later. Around the O vacancy (2+), its nearest Ti (at first 1.89 Å away) moves about 0.3 Å outwards, and its nearest Zr (at first 2.21 Å away) moves about 0.15 Å outwards.", "n-type limit: not settled, since the atoms didn't settle around one form of O on Pb (4−), which might pin first. The structures that did settle put it at 1.30 eV or more, counted from the conduction-band bottom into the gap. With the Fermi level at that value, the Zr vacancy (4−) costs nothing. This is with chemical potentials, counted from the elements at 0 K, of 0.00 eV for Pb, −6.23 eV for Zr, −5.23 eV for Ti and −2.50 eV for O, in equilibrium with elemental Pb, solid PbO from the Materials Project, solid ZrO₂ from the Materials Project and solid PbTiO₃ from the Materials Project.", "In that growth, with the Fermi level at the conduction-band bottom, the formation energies, in the order in which the acceptors would pin it, are −5.22 eV for the Zr vacancy (4−), −2.32 eV for the Pb vacancy (2−), −3.93 eV for the Ti vacancy (4−), −3.43 eV for O on Pb (4−), −4.95 eV for O on Zr (6−), −1.31 eV for Pb on Zr (2−), −2.82 eV for O on Zr (5−, spin 1/2), −1.09 eV for interstitial O (2−), −3.18 eV for O on Ti (6−), −1.34 eV for the Zr vacancy (3−, spin 1/2), −1.15 eV for O on Zr (4−), −0.82 eV for O on Pb (3−, spin 1/2), −0.35 eV for Pb on Ti (2−), −0.55 eV for O on Ti (4−), 0.01 eV for the Ti vacancy (3−, spin 1/2), 1.31 eV for O on Zr (3−, spin 1/2), 1.17 eV for O on Pb (2−), 2.38 eV for O on Ti (3−, spin 1/2), 0.84 eV for Pb on Zr (−, spin 1/2), 1.39 eV for Pb on Ti (−, spin 1/2), 1.56 eV for interstitial O (−, spin 1/2), 4.02 eV for O on Zr (2−), 8.42 eV for Ti on O (4−), 5.66 eV for O on Ti (2−), 8.75 eV for Ti on O (3−, spin 1/2), 6.04 eV for Pb on O (2−), 4.44 eV for O on Pb (−, spin 1/2), 10.36 eV for Ti on O (2−), 10.75 eV for Zr on O (2−), 6.94 eV for Pb on O (−, spin 1/2), 6.95 eV for O on Zr (−, spin 1/2), 8.63 eV for O on Ti (−, spin 1/2) and 10.69 eV for Ti on O (−, spin 1/2). For a lower form of O on Ti (6−), O on Ti (5−), Zr on O (4−), Zr on O (−) and a lower form of Ti on O (2−) there is only a rough estimate from PBEsol, by which each would pin the Fermi level later. Around the Zr vacancy (4−), its 6 nearest O (at first 2.01 to 2.21 Å away) move about 0.1 Å outwards.", "O on Pb (2+) is left out, since it doesn't hold that charge here, and takes electrons from the valence band or from distant atoms. Pb on O (4−) and Pb on O (3−) are left out, since each doesn't hold that charge here, and gives electrons to the conduction band or to distant atoms. Whether a defect holds a charge was tested only in PBEsol or r²SCAN, so a state that is left out might be held with the Fermi level between r²SCAN's band edge and HSE06's. Ti on Zr wasn't calculated, being neutral at the ions' usual charges. But such an added ion may take another charge, so a limit may be too hopeful. A hole or an electron in a wide orbital that is made of a band's own states is taken to move with that band's edge from r²SCAN to HSE06. The formation energies above include that change, which is 0.43 eV for the Zr vacancy (3−, spin 1/2), 0.43 eV for the Ti vacancy (3−, spin 1/2), 0.91 eV for Ti on O (2−) and 0.91 eV for Ti on O (−, spin 1/2).", "The remaining notes are on the crystal's structure and ground state.", "Another structure of this formula, one from the Materials Project in space group P4mm, lies 10 meV per atom below the crystal."]}, "run_times": {"this_property": ["Our DFT code, r²SCAN single point (10 atoms, 4×4×4 k-mesh): 6 s on 4 vCPUs (AMD EPYC).", "Our DFT code, HSE06 single point with band energies (10 atoms, 50 k-points, bands at 3 k-points): 34 s on 16 vCPUs (AMD EPYC).", "Our DFT code, r²SCAN single point with band energies (10 atoms, 5×5×5 k-mesh, bands at 4 k-points): 7 s on 4 vCPUs (AMD EPYC).", "Our DFT code, r²SCAN DFPT Γ-point phonons, permittivity and Born charges with their ground state (10 atoms, 4×4×4 k-mesh, 4×4×4 k-mesh for the density and further k-points of its own for the field's response): 17 s on 16 vCPUs (AMD EPYC).", "Our DFT code, r²SCAN DFPT Γ-point phonons with their ground state (10 atoms, 320 k-points): 36 s on 16 vCPUs (AMD EPYC).", "pydefect, finite-size charge corrections, 235 runs: 1 to 6 s each on 4 vCPUs, summing to 10 min.", "Its runs, timed or not, include those on the perfect crystal, and any on an element, but not those behind its hull of competing phases."]}}